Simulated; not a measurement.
{"material": "amorphous SiO₂/largely crystalline HfO₂ with an oxide layer of 75% P and 25% Ti", "family": "dipole layers between amorphous silica and largely crystalline hafnia", "design": {"dopant": "P", "codopant": "Ti", "share": 25}, "added_cations_1e14_per_cm2": {"P": 5.44, "Ti": 1.81}, "method": "Learned potentials made this structure. NEP89 quenched the two films, and PET-MAD relaxed them, and then, with every mass set to 25 u, melted the middle of the stack at 5000 K, held it at 3200 K for 4.5 ps, cooled it to 1400 K in 9 ps and then to 100 K, and relaxed it. r²SCAN at 500 eV (PAW, Γ point, dipole correction) then relaxed it for up to 12 steps, towards 0.12 eV/Å. Atoms tagged 0 stayed where the potentials put them, and those tagged 2 moved as one body. The undoped stacks' and crystalline oxides' values were calculated beforehand in the DFT code, with the same PAW files. A threshold shift is the vacuum step of a blank, which is the same stack with a layer of HfO₂, less this stack's. Each film's order is measured by the strongest Bragg peak of its outermost 12 cations, which is 1 in a perfect crystal. With only that many atoms, even a glass has a sizeable peak by chance. They are mostly atoms that are held during the melt, so either film can be less ordered nearer the layer. A cell counts only if a chain of bonds to oxygen joins the silica to the hafnia. By our own rule, a bond is within 1.25 times the sum of two covalent radii, or 3.1 Å for Ag, Cd, Hg, Tl, Pb, Bi and Po. This test wasn't applied to the blank's cells, or to those of the check against measurements. In trials with P alone, no chain of bonds joined the silica to the hafnia in 3 of 16 cells. The shift of such a cell is that of two separate faces with the oxide between them, and not of a bonded gate stack.", "check_against_measurements": "This method missed its check: for six elements, differences between mean shifts were 0.32 V off, where 0.25 was allowed and predicting no change gives 0.44. That supports a large change's direction, and not its size. The other quantities are unchecked. No measured shift was compared for P. Measured with Ti alone, in other stacks: about +0.25 V for 1 nm of its oxide (Maeng et al., Applied Physics Letters 96, 082905, 2010).", "limits": "There is no silicon channel, gate metal or fixed charge, and the layer was put at the interface by hand. The potentials have no explicit long-range electrostatics. PET-MAD's energies favour large dipoles more than r²SCAN's do, so it probably exaggerates differences between layers. The slab's free faces can set its gap. The melt's height is fixed by an assumed volume for each oxide, which the added thickness mostly repeats.", "zero_of_the_shifts": "The blank only adds HfO₂ to HfO₂, which should shift nothing, yet its vacuum step lies 0.26 ± 0.05 V from that of the stack with no layer, for an unknown cause. So the zero of these shifts is unsure by about that much, and those from the blank were mostly more negative than the measured ones.", "threshold_shift_of_all_cells_V": {"mean": -0.419, "standard_error": 0.09, "cells": 112, "mean_from_the_stack_with_no_layer": -0.178}, "r2SCAN": {"vacuum_step_hafnia_less_silica_eV": -2.691, "slab_gap_eV": 2.362, "highest_filled_state_shares": {"Si": 0.08, "O": 0.92, "Hf": 0.0, "Ti": 0.0, "P": 0.0}, "lowest_empty_state_shares": {"Si": 0.0, "O": 0.19, "Hf": 0.04, "Ti": 0.76, "P": 0.0}, "threshold_shift_V": 0.387, "largest_force_left_eV_per_angstrom": 0.088, "dopants": {"P": {"effective_coordination_number": 3.87, "oxygen_bond_angstrom": 1.537, "share_of_its_oxygens_on_Si": 0.27, "share_of_its_oxygens_on_Hf": 0.5}, "Ti": {"effective_coordination_number": 4.76, "oxygen_bond_angstrom": 1.896, "share_of_its_oxygens_on_Si": 0.4, "share_of_its_oxygens_on_Hf": 0.5}}, "strongest_Bragg_peak_of_the_outermost": {"Hf": 1.0, "Si": 0.61}, "fewest_bonds_to_cut_to_part_the_films": 4, "Si_O_Si_bridges": 42, "oxygens_on_one_Si": 11, "O_O_bonds": 0}, "structure_from_the_learned_potentials": {"cell_angstrom": [10.5, 10.5, 30.0], "elements": "Si O Si Si Si O O Si O O Si O O O O O Si O Si O O O O Si O Si Si O O O O Si O O O Si Si Si O O O Si Si Si Si O Si O O O O O O Si O O Si O O O O O O O O O Si O O Si O O Hf Hf O O O O Hf O Hf O O O O O O O Hf O O O O Hf Hf O O O Hf Hf O O Hf Hf O O O Hf O O O O O O O Hf Hf O Hf O O O O O O O O Hf O Hf O Hf Hf O O Hf O Hf O Hf O Hf Hf O O O Ti O O O P O O O O P P O O Ti O P O O O P O O O P O", "tags": "000101000001100001110101011000110100001110110110101011000011010011101011212221211122111211212222122122212211221122212211112211121211211221221111111111111111111111111111111", "positions_angstrom": [[4.517, 4.554, 6.201], [3.075, 4.313, 6.894], [4.161, 9.939, 6.218], [5.279, 5.65, 13.837], [8.043, 7.101, 6.284], [4.355, 0.368, 10.248], [4.951, 3.144, 5.545], [3.866, 0.668, 8.699], [1.1, 3.578, 8.561], [8.564, 9.489, 8.65], [5.426, 1.963, 6.562], [9.186, 0.433, 10.717], [9.46, 2.154, 12.72], [9.339, 2.092, 8.289], [1.422, 2.11, 6.454], [8.844, 5.83, 5.687], [1.598, 0.598, 7.034], [5.033, 7.251, 13.823], [5.517, 10.476, 11.358], [6.758, 9.667, 10.633], [9.036, 8.365, 6.346], [5.354, 3.502, 10.341], [6.899, 2.22, 7.127], [8.584, 3.536, 12.628], [2.257, 0.732, 8.513], [5.116, 5.054, 10.785], [7.924, 10.483, 9.821], [7.51, 6.721, 7.781], [4.508, 1.939, 7.916], [8.569, 0.456, 6.392], [10.487, 9.597, 12.952], [10.489, 5.459, 16.222], [5.689, 4.797, 7.308], [1.556, 5.798, 12.383], [2.621, 10.382, 5.999], [6.006, 6.187, 8.08], [9.541, 4.578, 6.403], [8.461, 1.982, 6.908], [1.064, 6.173, 9.692], [5.797, 6.02, 9.678], [5.68, 5.309, 12.296], [9.264, 9.726, 7.182], [6.549, 2.466, 10.738], [2.008, 5.902, 10.84], [1.624, 3.633, 7.008], [6.035, 1.434, 11.892], [10.097, 1.603, 11.33], [5.227, 0.574, 5.747], [3.524, 5.406, 10.788], [0.638, 4.596, 6.144], [9.572, 4.857, 12.708], [5.017, 7.252, 7.359], [2.123, 10.334, 13.559], [5.411, 8.794, 14.072], [9.304, 4.631, 8.036], [4.519, 5.859, 5.21], [5.155, 7.275, 5.733], [0.322, 10.137, 7.227], [1.061, 0.921, 11.56], [5.16, 9.62, 12.707], [6.736, 7.377, 5.349], [1.977, 8.943, 15.831], [4.384, 8.617, 5.312], [4.37, 9.854, 7.858], [0.547, 5.991, 14.773], [10.166, 3.005, 10.478], [0.5, 5.148, 13.392], [8.979, 3.137, 5.886], [4.421, 9.267, 15.29], [10.008, 3.449, 8.921], [7.11, 1.432, 9.582], [7.725, 3.461, 11.248], [3.67, 2.91, 23.27], [1.78, 4.605, 20.548], [8.913, 1.499, 22.784], [3.672, 1.538, 24.744], [1.923, 4.028, 22.968], [3.519, 0.45, 20.767], [0.171, 2.913, 23.265], [6.866, 6.454, 17.63], [3.617, 7.814, 19.019], [3.634, 8.398, 21.076], [5.419, 1.499, 22.784], [3.668, 6.798, 24.715], [8.584, 1.124, 19.963], [8.887, 3.632, 19.208], [3.594, 9.622, 17.657], [1.925, 9.284, 22.956], [5.48, 4.922, 20.876], [0.685, 1.524, 15.201], [7.171, 4.358, 24.788], [5.951, 1.065, 19.847], [3.667, 4.356, 24.79], [0.174, 8.168, 23.236], [5.419, 5.506, 24.354], [8.919, 4.025, 22.973], [7.256, 9.015, 21.093], [3.676, 9.594, 24.774], [8.923, 0.243, 24.362], [10.391, 2.194, 19.407], [5.418, 4.026, 22.978], [0.173, 4.358, 24.783], [7.173, 8.164, 23.24], [5.295, 10.069, 20.785], [0.17, 6.798, 24.708], [5.416, 6.753, 22.762], [3.639, 4.192, 21.222], [8.826, 4.773, 20.866], [5.428, 9.282, 22.959], [1.923, 6.758, 22.758], [7.0, 9.011, 14.606], [1.694, 8.71, 19.141], [7.168, 1.54, 24.745], [0.175, 9.595, 24.774], [0.172, 1.539, 24.735], [5.458, 5.113, 17.666], [3.675, 8.165, 23.238], [7.168, 6.798, 24.716], [7.082, 2.43, 19.106], [4.792, 6.165, 19.364], [0.76, 3.895, 16.273], [1.036, 3.62, 13.81], [8.915, 6.754, 22.758], [7.177, 9.595, 24.779], [7.117, 3.537, 21.191], [0.069, 3.403, 21.208], [9.188, 8.39, 19.234], [1.922, 5.506, 24.346], [1.539, 3.314, 19.138], [7.168, 2.912, 23.271], [0.212, 8.562, 21.226], [7.238, 7.736, 18.992], [8.92, 5.506, 24.349], [5.495, 8.741, 19.234], [5.516, 3.805, 19.251], [5.426, 0.244, 24.363], [1.926, 1.501, 22.782], [9.109, 9.835, 20.722], [8.923, 9.283, 22.957], [1.926, 0.244, 24.36], [6.822, 3.681, 17.256], [1.952, 9.833, 20.855], [0.549, 9.962, 14.83], [0.447, 0.539, 20.402], [2.781, 2.681, 15.246], [8.75, 2.563, 15.851], [7.546, 4.088, 15.591], [5.271, 2.721, 15.182], [7.607, 8.863, 17.062], [7.347, 6.094, 20.379], [3.414, 8.806, 16.404], [8.763, 0.135, 15.615], [8.932, 5.186, 15.999], [9.443, 8.456, 15.25], [10.429, 5.893, 20.358], [4.098, 3.591, 15.312], [8.718, 1.333, 16.705], [0.27, 6.4, 17.5], [1.948, 9.006, 11.332], [0.47, 7.244, 19.188], [7.459, 1.149, 17.503], [1.36, 9.995, 12.238], [3.692, 7.35, 16.886], [9.982, 1.228, 17.57], [6.183, 5.394, 15.164], [8.14, 9.093, 15.698], [7.552, 3.626, 13.821], [3.896, 4.369, 16.614], [2.174, 6.31, 19.471], [1.243, 2.919, 15.166], [3.948, 4.668, 14.146]]}, "structure_after_r2SCAN": {"cell_angstrom": [10.5, 10.5, 30.0], "elements": "Si O Si Si Si O O Si O O Si O O O O O Si O Si O O O O Si O Si Si O O O O Si O O O Si Si Si O O O Si Si Si Si O Si O O O O O O Si O O Si O O O O O O O O O Si O O Si O O Hf Hf O O O O Hf O Hf O O O O O O O Hf O O O O Hf Hf O O O Hf Hf O O Hf Hf O O O Hf O O O O O O O Hf Hf O Hf O O O O O O O O Hf O Hf O Hf Hf O O Hf O Hf O Hf O Hf Hf O O O Ti O O O P O O O O P P O O Ti O P O O O P O O O P O", "tags": "000101000001100001110101011000110100001110110110101011000011010011101011212221211122111211212222122122212211221122212211112211121211211221221111111111111111111111111111111", "positions_angstrom": [[4.517, 4.554, 6.201], [3.075, 4.313, 6.894], [4.161, 9.939, 6.218], [5.004, 5.734, 13.712], [8.043, 7.101, 6.284], [4.315, 0.4, 10.245], [4.951, 3.144, 5.545], [3.866, 0.668, 8.699], [1.1, 3.578, 8.561], [8.564, 9.489, 8.65], [5.426, 1.963, 6.562], [9.11, 0.484, 10.694], [9.232, 2.238, 12.659], [9.339, 2.092, 8.289], [1.422, 2.11, 6.454], [8.844, 5.83, 5.687], [1.598, 0.598, 7.034], [4.759, 7.333, 13.684], [5.481, 10.529, 11.331], [6.72, 9.683, 10.647], [9.036, 8.365, 6.346], [5.218, 3.49, 10.268], [6.899, 2.22, 7.127], [8.398, 3.636, 12.461], [2.257, 0.732, 8.513], [4.981, 5.048, 10.688], [7.873, 10.479, 9.794], [7.51, 6.721, 7.781], [4.508, 1.939, 7.916], [8.569, 0.456, 6.392], [10.33, 9.625, 12.858], [10.248, 5.514, 15.97], [5.689, 4.797, 7.308], [1.381, 5.83, 12.131], [2.621, 10.382, 5.999], [6.006, 6.187, 8.08], [9.541, 4.578, 6.403], [8.461, 1.982, 6.908], [1.042, 6.367, 9.433], [5.77, 6.019, 9.668], [5.47, 5.345, 12.216], [9.264, 9.726, 7.182], [6.454, 2.482, 10.613], [1.902, 5.964, 10.606], [1.624, 3.633, 7.008], [6.023, 1.488, 11.834], [9.976, 1.668, 11.327], [5.227, 0.574, 5.747], [3.398, 5.408, 10.607], [0.638, 4.596, 6.144], [9.385, 4.945, 12.515], [5.017, 7.252, 7.359], [1.956, 10.338, 13.54], [5.186, 8.849, 13.989], [9.304, 4.631, 8.036], [4.519, 5.859, 5.21], [5.155, 7.275, 5.733], [0.322, 10.137, 7.227], [0.94, 1.012, 11.602], [5.011, 9.725, 12.664], [6.736, 7.377, 5.349], [1.725, 8.951, 15.733], [4.384, 8.617, 5.312], [4.37, 9.854, 7.858], [0.353, 6.055, 14.547], [10.132, 3.064, 10.487], [0.33, 5.214, 13.158], [8.979, 3.137, 5.886], [4.195, 9.327, 15.204], [10.008, 3.449, 8.921], [7.026, 1.402, 9.509], [7.621, 3.528, 11.039], [3.326, 3.029, 23.107], [1.435, 4.669, 20.379], [8.569, 1.618, 22.622], [3.328, 1.657, 24.581], [1.578, 4.147, 22.805], [3.181, 0.522, 20.642], [-0.173, 3.032, 23.102], [6.604, 6.536, 17.496], [3.303, 7.864, 18.883], [3.286, 8.477, 20.908], [5.074, 1.618, 22.621], [3.323, 6.917, 24.552], [8.258, 1.21, 19.77], [8.545, 3.72, 19.037], [3.3, 9.669, 17.541], [1.581, 9.404, 22.793], [5.141, 4.97, 20.682], [0.428, 1.586, 15.015], [6.826, 4.477, 24.625], [5.617, 1.14, 19.643], [3.322, 4.475, 24.627], [-0.171, 8.287, 23.073], [5.074, 5.625, 24.191], [8.574, 4.144, 22.81], [6.931, 9.133, 20.932], [3.332, 9.713, 24.611], [8.579, 0.362, 24.199], [10.054, 2.288, 19.234], [5.074, 4.145, 22.815], [-0.172, 4.477, 24.62], [6.829, 8.284, 23.077], [4.963, 10.165, 20.608], [-0.175, 6.917, 24.545], [5.072, 6.872, 22.599], [3.299, 4.229, 21.044], [8.478, 4.853, 20.694], [5.083, 9.402, 22.796], [1.578, 6.877, 22.595], [6.775, 9.006, 14.52], [1.353, 8.751, 18.961], [6.823, 1.659, 24.582], [-0.17, 9.714, 24.611], [-0.172, 1.658, 24.572], [5.183, 5.204, 17.466], [3.33, 8.284, 23.075], [6.823, 6.917, 24.554], [6.757, 2.5, 18.888], [4.466, 6.218, 19.188], [0.502, 3.954, 16.04], [0.841, 3.676, 13.589], [8.57, 6.873, 22.596], [6.833, 9.714, 24.616], [6.781, 3.615, 21.031], [-0.272, 3.482, 21.04], [8.888, 8.44, 19.096], [1.578, 5.625, 24.184], [1.194, 3.416, 18.955], [6.823, 3.031, 23.108], [-0.118, 8.689, 21.087], [6.928, 7.824, 18.847], [8.576, 5.625, 24.186], [5.172, 8.796, 19.098], [5.215, 3.883, 19.054], [5.081, 0.363, 24.2], [1.582, 1.62, 22.62], [8.789, 9.92, 20.543], [8.578, 9.402, 22.794], [1.581, 0.363, 24.197], [6.546, 3.773, 17.066], [1.609, 9.9, 20.672], [0.327, 9.999, 14.738], [0.125, 0.624, 20.2], [2.543, 2.728, 15.056], [8.438, 2.612, 15.593], [7.279, 4.173, 15.383], [5.028, 2.84, 14.962], [7.362, 8.969, 16.964], [7.005, 6.175, 20.239], [3.167, 8.849, 16.285], [8.511, 0.181, 15.46], [8.685, 5.26, 15.762], [9.213, 8.491, 15.182], [10.084, 5.961, 20.16], [3.832, 3.674, 15.132], [8.421, 1.421, 16.495], [0.017, 6.43, 17.276], [1.836, 9.106, 11.259], [0.157, 7.273, 18.953], [7.156, 1.236, 17.284], [1.228, 10.05, 12.19], [3.462, 7.392, 16.753], [9.673, 1.363, 17.38], [5.881, 5.49, 15.064], [7.908, 9.143, 15.597], [7.312, 3.799, 13.605], [3.611, 4.411, 16.453], [1.848, 6.369, 19.324], [1.008, 2.972, 14.948], [3.652, 4.783, 14.004]]}, "notes_on_the_results": {"note": "This is one small cell. Its step scatters from cell to cell by 0.6 to 1.2 V, depending on the layer, so only the mean of many is a prediction. A state's shares are as the DFT code divides it among the atoms, and another division would give other shares. In 32 of the 112 cells in the mean, cutting 3 bonds or fewer would part the two films. The other 80 have a mean shift of −0.44 ± 0.11 V."}, "run_times": ["melt and quench of 2 cells with the learned potential PET-MAD, 64 runs (171 atoms): 2,286 to 6,537 s each on 4 vCPUs (AMD EPYC, Intel Xeon).", "r²SCAN relaxation, 127 runs (171 atoms): 95 to 1,172 s each on 16 vCPUs (AMD EPYC, Intel Xeon).", "HSE06 single point, 3 runs (171 atoms): 509 to 821 s each on 16 vCPUs (AMD EPYC, Intel Xeon)."]}